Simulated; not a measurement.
{"formula": "Zn3GeF8", "space_group": "Cm", "property": "spin–orbit splittings at the band edges", "method": {"name": "r²SCAN with spin–orbit coupling", "program": "dft", "known_error": "In our tests on 11 semiconductors with no atom heavier than tellurium, r²SCAN's split-off energies were typically 5% under the measured ones (in Carrier and Wei, arXiv:cond-mat/0403409), while its gaps are usually too narrow, and its spin splittings have had only one test against measurement (Sakano et al., arXiv:1205.3005)."}, "notes": ["The bands, and so the gap, were made self-consistent with spin–orbit coupling, with no atom moved.", "Coordinates of k are in the reciprocal axes of the conventional cell.", "The remaining notes are on the crystal's structure and ground state.", "The gap of a halide in r²SCAN is typically 25 to 35% too narrow, by our tests."], "values": {"r²SCAN_gap_without_the_coupling_eV": 4.53, "r²SCAN_gap_with_the_coupling_eV": 4.53, "valence_top_at": "near k = (0.01, 0.53, −0.01)", "conduction_bottom_at": "zone-boundary point k = (0, 0, 0.5)", "valence_spin_splitting_meV": 4, "conduction_spin_splitting_meV": 0, "conduction_spin_splitting_coefficient_α_eV_Å": "under 0.05"}, "structure": {"cell": {"a": 11.859, "b": 4.043, "c": 8.553, "beta": 116.78}, "sites": [["Zn", "2a", 0, 0, 0], ["Zn", "2a", 0.0907, 0, 0.4676], ["Zn", "2a", 0.2743, 0, 0.9261], ["Ge", "2a", 0.3608, 0, 0.4214], ["F", "2a", 0.0947, 0, 0.87], ["F", "2a", 0.1039, 0, 0.2546], ["F", "2a", 0.2372, 0, 0.6773], ["F", "2a", 0.3198, 0, 0.1887], ["F", "2a", 0.4666, 0, 0.9897], ["F", "2a", 0.5437, 0, 0.4758], ["F", "2a", 0.8172, 0, 0.9472], ["F", "2a", 0.9073, 0, 0.4063]], "relaxed_in": "r²SCAN", "starting_structure": "a calculated one from the Alexandria database"}, "ground_state": {"method": "r²SCAN", "program": "dft", "energy_above_hull_meV_per_atom": 109, "magnetic_order": "none"}, "notes_on_the_results": {"notes": ["Without the coupling, neither edge is a threefold level that lies clear of the other bands, so no split-off energy is given.", "Spins at the valence edge: the band's two branches lie 4.4 meV apart. The edge is a valley away from the k-points at which time reversal makes them meet, so it has no linear coefficient.", "Spins at the conduction edge: the band's two branches lie within 1 meV of each other. Near the zone-boundary point k = (0, 0, 0.5) they have no splitting that is linear in k, or one with a coefficient under 0.05 eV Å. The fit gives about 0.025, which is too small to be resolved here."]}, "run_times": {"this_property": ["r²SCAN+SOC single point with band energies (12 atoms, 54 k-points, with a search for the band edges over many further k-points): 36 s on 16 vCPUs (AMD EPYC)."]}}